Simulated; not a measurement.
{"formula": "Cu0.25Ag0.75GaTe2", "space_group": "I-42d", "property": "random alloy", "of": {"alloy": "Cu1-xAgxGaTe2", "x": 0.75}, "method": {"name": "r²SCAN+rVV10 on a special quasirandom cell of 80 atoms, at 0 K and without the entropy of mixing; the gap is HSE06's without spin–orbit coupling, self-consistent on one k-point, plus what a dense mesh adds in the end members, and with degenerate band edges averaged", "program": "The DFT code, and icet 4.0 for the arrangement", "known_error": "In our tests on 14 alloys of tetrahedral semiconductors, the gap (with spin–orbit coupling, where that was calculated) was on average 0.2 eV narrower than the measured one (mostly at low temperature); outside the nitrides the bowing was on average 0.1 eV off, and usually too small; and six alloys' interaction parameters lay on average 0.03 eV from those fitted to phase diagrams, usually above."}, "notes": ["The gap with spin–orbit coupling is HSE06's, less the 0.18 eV that the coupling takes from the end members' gaps in r²SCAN+rVV10, in proportion.", "The distances are means over each shared site's 4 nearest atoms.", "The formation energy is relative to fcc Ag, fcc Cu, α-Ga and trigonal Te."], "values": {"band_gap_eV": 1.24, "band_gap_with_spin_orbit_eV": 1.06, "gap_type": "direct", "valence_top_at": "Γ", "conduction_bottom_at": "Γ", "bowing_at_this_x_eV": 0.21, "end_members_gaps_in_this_structure_eV": {"CuGaTe2": 1.39, "AgGaTe2": 1.25}, "mixing_energy_meV_per_atom": 4.5, "interaction_parameter_eV_per_shared_site": 0.096, "formation_energy_eV_per_atom": -0.301, "density_g_per_cm3": 5.98, "volume_Å3_per_atom": 29.3, "volume_above_vegards_law_percent": 0.0, "mean_nearest_neighbour_distances_Å": {"Cu–Te": 2.58, "Ag–Te": 2.76}}, "structure": {"cell": {"a": 6.23, "c": 12.077}, "sites": [[{"Cu": 0.25, "Ag": 0.75}, "4a", 0, 0, 0], ["Ga", "4b", 0, 0, 0.5], ["Te", "8d", 0.2608, 0.25, 0.125]], "relaxed_in": "r²SCAN+rVV10", "starting_structure": "one between the relaxed CuGaTe2 and AgGaTe2, both begun in the structure of CuGaTe2, which is a calculated one from the Materials Project"}, "ground_state": {"method": "r²SCAN+rVV10", "program": "dft", "energy_above_hull_meV_per_atom": 4}, "notes_on_the_results": {"notes": ["The structure is the supercell's average, in CuGaTe2's symmetry, and the atoms lie up to 0.20 Å from its sites. A learned potential took the relaxation's first steps, and DFT finished it."]}, "run_times": {"this_property": ["r²SCAN+rVV10 single point, 4 runs (8 atoms): from 6 s (75 k-points) to 12 s (75 k-points, spin-polarised) on 4 vCPUs (AMD EPYC), summing to 37 s.", "r²SCAN+rVV10 relaxation (8 atoms, 5×5×5 k-mesh, 5 steps): 11 s on 4 vCPUs (AMD EPYC).", "r²SCAN+rVV10 single point with band energies, 2 runs (8 atoms, 147 k-points): 7 s (bands at 3 k-points) and 17 s (bands at 70 k-points) on 4 vCPUs (AMD EPYC).", "r²SCAN+rVV10+SOC single point with band energies, 2 runs (8 atoms, 75 k-points): 14 s (bands at 8 k-points) and 35 s (with a search for the band edges over many further k-points) on 16 vCPUs (Intel Xeon).", "The learned potential PET-MAD, first guess at the structure, which DFT may not use (8 atoms): 17 s on 4 vCPUs (AMD EPYC).", "r²SCAN+rVV10 single point, 7 runs (8 atoms): from 11 s (36 k-points, spin-polarised) to 20 s (80 k-points) on 4 vCPUs (AMD EPYC), summing to 1.7 min.", "r²SCAN+rVV10 relaxation, 2 runs (8 atoms): 12 s (36 k-points, 4 steps) and 15 s (75 k-points, 5 steps) on 4 vCPUs (AMD EPYC).", "r²SCAN+rVV10 relaxation (80 atoms, 2×2×2 k-mesh, 5 steps): 2.9 min on 16 vCPUs (AMD EPYC).", "r²SCAN+rVV10 single point with band energies, 4 runs (8 atoms): from 8 s (10 k-points, bands at 3 k-points) to 22 s (5×5×5 k-mesh, bands at 61 k-points) on 4 vCPUs (AMD EPYC), summing to 48 s.", "r²SCAN+rVV10 single point with band energies (80 atoms, 1 k-point, bands at 1 k-point): 29 s on 16 vCPUs (AMD EPYC).", "The learned potential PET-MAD, relaxations of the shaken end members, with the choice of their supercell (80 atoms): 2.0 min on 4 vCPUs (AMD EPYC).", "HSE06 single point with band energies, 4 runs (8 atoms, bands at 3 k-points): from 20 s (10 k-points) to 26 s (75 k-points) on 16 vCPUs (AMD EPYC), summing to 90 s.", "icet and the learned potential PET-MAD, search for a special quasirandom structure, and its relaxation to start DFT from (80 atoms): 74 s on 4 vCPUs (AMD EPYC).", "r²SCAN+rVV10+SOC single point with band energies, 2 runs (8 atoms, 10 k-points, bands at 3 k-points): 20 to 21 s each on 4 vCPUs (AMD EPYC).", "HSE06 single point with unfolded bands (80 atoms, 1 k-point, bands at 1 k-point): 21 min on 32 vCPUs (AMD EPYC).", "Together these used 13 vCPU-hours.", "Of these, the runs added for a random alloy's supercell (methods run: r²SCAN+rVV10, a learned potential, HSE06, r²SCAN+rVV10+SOC) used 13 vCPU-hours.", "A calculation may also rest on runs that weren't added for it.", "Its runs, timed or not, include those on its pure end members."]}}